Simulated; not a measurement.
{"property": "core-level binding energies and their shifts (XPS)", "surface": "bare Cu(111)", "species": "HNMe2 (dimethylamine), adsorbed whole. Its N is bonded to 1 Cu of the surface.", "structure_from": "r²SCAN+rVV10 in our DFT code relaxed it, after a search with a learned potential. It's the lowest structure found in which the adsorbate stays whole, and its reactions, which may lead lower, weren't searched for. In that functional it lies at -1.06 eV from the clean slab and the free adsorbate.", "series": ["Core levels after adsorption of ammonia and the methylamines on bare Cu(111), changing the number of methyl groups", "Core levels after adsorption of the secondary amines on bare Cu(111), changing the alkyl groups", "Core levels after adsorption of HNMe2 on the close-packed faces of bare metals, changing the metal", "Core levels after adsorption of HNMe2 on bare Cu, changing the face", "Core levels after adsorption of HNMe2 on the metals, nitrides and oxides that meet in selective deposition, changing the surface"], "slab": "The slab was cut from the bulk crystal, with 4 atomic layers. The lowest 2 are held at the bulk's places. Here its cell has 64 Cu, 2 C, N and 7 H in all, on 0.88 nm², which makes 1.14 of the added species per nm².", "definition": "A binding energy is the energy that takes one electron out of that atom's core shell, with the other electrons relaxed and the nuclei held, as in the main line of an X-ray photoelectron spectrum (XPS). It counts from the Fermi level. For a shift from a gas, the clean face's work function is added. A shift is this line less the other, so that a positive one is a higher binding energy. Its initial-state part is the change in the depth of the shell's Kohn–Sham level without a hole, and its final-state part is the rest, which is negative where the hole is better screened. Satellites, multiplets and vibrations are left out.", "method": "Plane-wave PAW DFT in VASP 6.6.1, in r²SCAN, RPBE and PBEsol, all on that one structure, with a cutoff of 450 eV, real-space projectors, Gaussian smearing of 0.15 eV, a shifted 4×4 mesh, and the Coulomb kernel cut off across the vacuum. The PAW files are Cu, C, N_GW and H. Each energy is the difference of two self-consistent total energies, with and without the hole (ΔSCF). The hole is spherical and has no spin, and the rest of the core is frozen. The runs have no spin. The electron goes to the Fermi level. Our own classical correction, for a charge and its mirror image with the calculated dipole, takes out the repulsion of the hole's periodic images. Charges are Bader's, from critic2, and count the hole's own. They're only a rough guide to a shift, since a hole makes its atom's basin swell, and the border between two atoms of one element moves easily. So a species' gain of Bader electrons overstates what the hole draws from the slab, most of all where its atom is bonded to the surface. A bond here is a distance within about 0.4 Å of the sum of two covalent radii.", "scale": "The calculation gives only differences, so each functional is made to match one measured line of each element, which no shift depends on: N 1s at 405.52 eV in NH3 gas (as given by Jana and Herbert, 2023); C 1s at 290.84 eV in CH4 gas (as given by Wang and Chong, 2025); Cu 2p3/2 at 932.7 eV from the Fermi level in copper (as given by the X-Ray Data Booklet).", "known_errors": "Our lab check was on faces of metals, clean and with atoms or small molecules. r²SCAN missed 19 measured shifts of the substrate's own top atoms by 0.07 eV on average, or 20% of their mean size (RPBE by 0.06 eV and PBEsol by 0.06 eV), and by 0.1 at most, and had the right sign in 15 of the 15 of 0.2 eV or more. It missed 34 binding energies by 0.20 eV on average, or 0.05% (RPBE by 0.26 eV and PBEsol by 0.27 eV), and by 0.7 at most. In a change of those from one species or surface to another it missed by 0.29 eV, or 23% of the changes' mean size. That met our own marks. It had no case like this one, with such a species on this sort of substrate, so these values' errors may be larger. On the molecules by which we chose the PAW files, r²SCAN's shifts differed on average from those of all-electron PySCF, whose whole core relaxes, by 0.04 eV for N (1%; 8 molecules; 0.02 eV in the final-state part alone), 0.05 eV for C (1%; 10 molecules; 0.03 eV in the final-state part alone) and 0.09 eV for Cu (16%; 3 molecules; 0.10 eV in the final-state part alone). In tests on Al, Cu or Ru, a line moved by 0.02 eV on average and 0.07 at most with the holes twice as far apart, at the same coverage (6 holes, in PBEsol); by 0.01 eV on average and 0.02 at most with a finer k-mesh (6 holes, in PBEsol); by 0.04 eV on average and 0.14 at most with a cutoff of 600 eV and exact projectors (6 holes, in r²SCAN). At the top of a tall species the holes' distance moved one by 0.11 eV. No thicker slab of a metal was tested. No shift of a surface species from a free molecule was checked against measurements, and such a one also has the error of the face's vacuum level. The lines are for this coverage, and include the field of the species in the other cells. In three PBEsol tests outside metals, a quarter of the coverage moved a line by 0.14 to 0.37 eV, or 14 to 27% of the species' change to the vacuum level. A line also depends on its structure: bonds 0.02 Å shorter moved one molecule's Hf 4f by 0.22 eV.", "substrate": {"about": "Its own lines are of a hole in a supercell of 64 atoms of the bulk crystal, at the slab's calculated lattice. The scales' crystals have lattices of their own, so even a pure metal's line can differ a little from the one that sets its scale.", "binding_energy_eV": {"Cu 2p3/2": {"r²SCAN": 932.8, "RPBE": 932.81, "PBEsol": 932.81}}, "clean_face's_work_function_eV": {"r²SCAN": 4.85, "RPBE": 4.61, "PBEsol": 4.92}, "work_function_with_the_species_in_r²SCAN_eV": 3.72}, "lines": [{"line": "N 1s", "atom": "N1", "which_is": "N in HNMe2, bonded to H and 2 C, and to Cu of the surface", "atoms_like_it_with_itself": 1, "bond_lengths_ang": {"H": [1.02], "C": [1.47, 1.47], "surface Cu": [2.12]}, "height_over_the_clean_face's_outermost_heavy_atom_ang": 2.3, "binding_energy_eV": {"r²SCAN": 399.85, "RPBE": 399.89, "PBEsol": 399.88}, "shifts": [{"from": "free HNMe2's N bonded to H and 2 C", "eV": {"r²SCAN": -0.16, "RPBE": -0.34, "PBEsol": -0.16}, "initial-state_part_in_r²SCAN_eV": 2.7, "final-state_part_in_r²SCAN_eV": -2.86}], "in_r²SCAN": {"bader_charge_without_and_with_the_hole_e": [-1.16, -1.2], "species'_gain_of_bader_electrons_with_the_hole": 0.39, "correction_for_the_hole's_images_already_included_eV": -0.06}}, {"line": "C 1s", "atom": "C2", "which_is": "C in HNMe2, bonded to 3 H and N", "atoms_like_it_with_itself": 2, "bond_lengths_ang": {"H": [1.09, 1.09, 1.1], "N": [1.47]}, "height_over_the_clean_face's_outermost_heavy_atom_ang": 2.9, "binding_energy_eV": {"r²SCAN": 285.82, "RPBE": 285.82, "PBEsol": 285.7}, "shifts": [{"from": "free HNMe2's C bonded to 3 H and N", "eV": {"r²SCAN": -0.73, "RPBE": -0.92, "PBEsol": -0.79}, "initial-state_part_in_r²SCAN_eV": 1.62, "final-state_part_in_r²SCAN_eV": -2.35}], "in_r²SCAN": {"bader_charge_without_and_with_the_hole_e": [0.32, -0.8], "species'_gain_of_bader_electrons_with_the_hole": 0.36, "correction_for_the_hole's_images_already_included_eV": -0.1}}, {"line": "Cu 2p3/2", "atom": "Cu3", "which_is": "surface Cu bonded to 9 Cu, and to N of the species", "atoms_like_it_with_itself": 1, "bond_lengths_ang": {"Cu": "2.55 to 2.62", "species N": [2.12]}, "height_over_the_clean_face's_outermost_heavy_atom_ang": 0.2, "binding_energy_eV": {"r²SCAN": 932.48, "RPBE": 932.49, "PBEsol": 932.49}, "shifts": [{"from": "the substrate's own line", "eV": {"r²SCAN": -0.33, "RPBE": -0.32, "PBEsol": -0.32}, "initial-state_part_in_r²SCAN_eV": -0.23, "final-state_part_in_r²SCAN_eV": -0.1}], "in_r²SCAN": {"bader_charge_without_and_with_the_hole_e": [0.16, 0.66], "correction_for_the_hole's_images_already_included_eV": 0.0}}], "agreement_of_the_functionals": {"shifts_whose_sign_they_agree_on": 3, "shifts_whose_sign_they_disagree_on": 0, "their_mean_span": "0.13 eV, or 31% of the shifts' mean size"}, "clean_face's_top_atoms'_binding_energies_in_r²SCAN_eV": ["Cu bonded to 9 Cu, 0.0 Å deep: 932.48", "Cu bonded to 12 Cu, 2.0 Å deep: 932.77"], "structure": {"about": "In Å, with z along the outward normal. The atoms with lines are numbered, and the rest of the species and the slab's nearest atoms follow.", "cell_ang": [[10.07, 0.0, 0.0], [-5.035, 8.721, 0.0], [0.0, 0.0, 21.0]], "atoms": ["N1 0.00 0.00 0.00", "C2 -1.09 0.74 0.64", "Cu3 -0.10 -0.07 -2.11", "C 0.19 -1.31 0.65", "H 1.07 -1.80 0.23", "H 0.31 -1.20 1.73", "H -0.68 -1.93 0.45", "H 0.86 0.54 0.12", "H -1.15 1.75 0.22", "H -0.94 0.81 1.73", "H -2.04 0.23 0.44", "Cu -1.37 2.14 -2.32", "Cu 1.18 -2.27 -2.32", "Cu 2.44 -0.07 -2.32", "Cu 1.17 2.14 -2.32", "Cu -2.64 -0.07 -2.32", "Cu -1.38 -2.26 -2.32", "Cu -1.33 0.64 -4.29", "Cu -0.09 -1.50 -4.29", "Cu 1.15 0.65 -4.30"]}, "run_times": ["the ground state of a slab in VASP, in PBEsol and then RPBE and then r²SCAN (74 atoms): 2,304 s on 16 vCPUs (AMD EPYC).", "a core hole of a slab in VASP, in PBEsol and then RPBE and then r²SCAN, 3 runs (74 atoms): 1,555 to 3,651 s each on 16 vCPUs (AMD EPYC, Intel Xeon)."]}